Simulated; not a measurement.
{"formula": "NaMo6Cl13", "space_group": "P-1", "property": "band gap under pressure", "method": {"name": "r²SCAN+U+rVV10 (U = 2.7 eV on Mo), from cells of slightly less and more volume with the shape and atoms relaxed, at 0 K", "program": "dft", "known_error": "In our tests of r²SCAN on nine mostly stiff crystals without moments, the gap's dE/d ln V was on average 1.0 eV from the measured one and its dE/dP 7 meV per GPa, though a soft crystal's error per GPa can be many times that."}, "notes": ["The remaining notes are on the crystal's structure and ground state.", "A U works against bonds between atoms of Mo or W, and favours moments in their place. There are such bonds in this crystal, whose energy above the hull may therefore be much too high, unless the competing phases have them too.", "In our tests on five chlorides and bromides, the gap in r²SCAN with a U was up to 1.5 eV too narrow."], "caution": "Some of these results are doubtful; see the notes after them.", "structure": {"cell": {"a": 8.853, "b": 8.976, "c": 13.871, "alpha": 96.46, "beta": 101.19, "gamma": 115.51}, "sites": [["Na", "2i", -0.007, 0.2386, 0.2761], ["Mo", "2i", 0.2935, 0.9913, 0.4361], ["Mo", "2i", 0.3081, 0.3789, 0.043], ["Mo", "2i", 0.3642, 0.5443, 0.9008], ["Mo", "2i", 0.3961, 0.7677, 0.4745], ["Mo", "2i", 0.4429, 0.0072, 0.6202], ["Mo", "2i", 0.4543, 0.3065, 0.913], ["Cl", "2i", 0.024, -0.0128, 0.3573], ["Cl", "2i", 0.0517, 0.2119, 0.0955], ["Cl", "2i", 0.1428, 0.2416, 0.8664], ["Cl", "2i", 0.1465, 0.7722, 0.5296], ["Cl", "2i", 0.1817, 0.5816, 0.7611], ["Cl", "2i", 0.2311, 0.616, 0.0306], ["Cl", "2i", 0.2614, 0.4626, 0.4348], ["Cl", "2i", 0.2561, 0.7631, 0.2978], ["Cl", "2i", 0.3444, 0.2158, 0.5759], ["Cl", "2i", 0.3765, 0.0316, 0.7916], ["Cl", "2i", 0.4036, 0.1542, 0.0525], ["Cl", "2i", 0.4576, 0.2072, 0.3465], ["Cl", "2i", 0.484, 0.5244, 0.218]], "relaxed_in": "r²SCAN+U+rVV10 (U = 2.7 eV on Mo)", "starting_structure": "a calculated one from the Materials Project"}, "values": {"gap_slope_with_pressure_meV_per_GPa": -32.6, "gap_slope_with_log_volume_eV": 0.56, "least_direct_gap_slope_with_log_volume_eV": 0.56, "hydrostatic_bulk_modulus_GPa": 17.2}, "ground_state": {"method": "r²SCAN+U+rVV10", "program": "dft", "energy_above_hull_meV_per_atom": 287, "band_gap_eV": 3.08, "magnetic_order": "none"}, "notes_on_the_results": {"notes": ["With 2% less and more volume (steps of 0.02 in ln V), and the shape and atoms relaxed, the pressure changes by +0.38 and −0.31 GPa, which is a bulk modulus of 17.2 GPa. Each 1% of volume changes a by 0.29%, b by 0.31% and c by 0.32%, and the angles too.", "The r²SCAN+U+rVV10 gap changes by −11 meV when squeezed and by +12 meV when stretched, so dE/d ln V is 0.56 eV and dE/dP is −32.6 meV per GPa.", "The gap stays direct, so the least direct gap has nearly the same slope.", "A slope of under 1 eV in the volume is within the method's error, so even its sign is unsure.", "The remaining notes are on the crystal's structure and ground state.", "The lowest calculated mixture of competing phases rests on the fitted energy of Mo, with which that metal's compounds are usually off by 0.1 eV for each of its atoms, and seldom by over 0.3. Alloys and other metal-rich compounds of Mo are left out in r²SCAN+U+rVV10, and one of them might lower the mixture."]}, "run_times": {"this_property": ["r²SCAN+U+rVV10 relaxation in a fixed cell, 11 runs (40 atoms, 48 k-points): from 43 s (3 steps) to 4.9 min (5 steps) on 16 vCPUs, summing to 21 min.", "r²SCAN+U+rVV10 single point with band energies, 3 runs (40 atoms, 48 k-points): from 34 s (bands at 48 k-points) to 44 s (bands at 54 k-points) on 16 vCPUs (AMD EPYC), summing to 2.0 min.", "Together these used 6.2 vCPU-hours."]}}